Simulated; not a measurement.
{"formula": "NaMnI4", "space_group": "C2/m", "property": "electric field gradients and quadrupole couplings", "method": {"name": "r²SCAN+U+rVV10 (U = 1.7 eV on Mn)", "program": "dft", "known_error": "In our tests on 74 crystals, none a known magnet or with a U, 83 quadrupole couplings lay typically 10% from the measured ones, but small ones can be far off, and in four salts with nearly degenerate d orbitals Fe's Mössbauer splittings were mostly 1.6 to 3 times too large."}, "notes": ["The gradients are for atoms at rest. Vzz is the tensor's principal value of largest size. A coupling is the size of eQVzz/h, for the isotope's tabulated quadrupole moment Q (Stone, IAEA, INDC(NDS)-0833, 2021). A site's number counts its element's sites in the structure's order.", "Spin–orbit coupling is left out, which can move the gradients at and beside I. In our tests it moved some heavy elements' by next to nothing, and Bi's in Bi₂Se₃ by over half.", "The gradients are those of the magnetic state, whose order, uneven filling of the orbitals or slight distortion can give a site a gradient or an asymmetry that the structure's symmetry forbids. Where it makes a site's atoms differ, the largest is given. An NQR line leaves out the hyperfine field of that order, which would split it.", "The remaining notes are on the crystal's structure and ground state.", "r²SCAN+U+rVV10 can choose the wrong magnetic order, or give one to a crystal that really has none."], "caution": "Some of these results are doubtful; see the notes after them.", "values": {"sites": {"Na": {"Vzz_1e21_V_per_m2": 0.33, "asymmetry": 0.86, "isotope": "23Na", "quadrupole_coupling_size_MHz": 0.825, "highest_NQR_line_MHz": 0.46}, "Mn": {"Vzz_1e21_V_per_m2": -1.38, "asymmetry": 0.39, "isotope": "55Mn", "quadrupole_coupling_size_MHz": 11.0, "highest_NQR_line_MHz": 3.22}, "I1": {"Vzz_1e21_V_per_m2": -25.5, "asymmetry": 0.34, "Vzz_axis": "towards a neighbouring Na", "isotope": "127I", "quadrupole_coupling_size_MHz": 424, "highest_NQR_line_MHz": 124}, "I2": {"Vzz_1e21_V_per_m2": 52.9, "asymmetry": 0.12, "Vzz_axis": "towards a neighbouring Mn", "isotope": "127I", "quadrupole_coupling_size_MHz": 880, "highest_NQR_line_MHz": 263}}}, "structure": {"cell": {"a": 14.433, "b": 4.241, "c": 7.641, "beta": 116.81}, "sites": [["Na", "2a", 0, 0, 0], ["Mn", "2d", 0, 0.5, 0.5], ["I", "4i", 0.1293, 0, 0.7622], ["I", "4i", 0.3756, 0, 0.6843]], "relaxed_in": "r²SCAN+U+rVV10 (U = 1.7 eV on Mn)", "starting_structure": "a calculated one from the Alexandria database"}, "ground_state": {"method": "r²SCAN+U+rVV10", "program": "dft", "energy_above_hull_meV_per_atom": 108, "magnetic_order": "ferromagnetic"}, "notes_on_the_results": {"notes": ["By Löwdin's projections, I1's p orbital along the axis of Vzz holds 1.89 electrons, and the two across it 1.77 each on average; I2's p orbital along the axis of Vzz holds 1.60 electrons, and the two across it 1.91 each on average. These counts move charge from anions to cations, so they compare only between sites with like neighbours, and to about 0.03 electron. In our tests such counts followed large changes of a gradient, but not always those of about 10%.", "At Na and Mn, a coarser mesh of k-points may change the gradient by up to a quarter, or by 0.04 × 10²¹ V/m² where it is small.", "Where the asymmetry is near 1, Vzz's sign and axis say little.", "The remaining notes are on the crystal's structure and ground state.", "The electrons with a U may settle in several states, and this is the lowest that a search found in this cell.", "The crystal comes out as a metal with its U, which suits insulators: a U favours moments, and an order of charges or orbitals that would open a gap can be missed.", "Spin–orbit coupling takes the ground state's density of states at the Fermi level from 0.41 to 0.63 per eV per atom. So large a change may come from a sharp peak, and is then unreliable."]}, "run_times": {"this_property": ["r²SCAN+U+rVV10 single point with electric field gradients, 2 runs (6 atoms, spin-polarised): 44 s (960 k-points) and 2.3 min (2,112 k-points) on 16 vCPUs.", "r²SCAN+U+rVV10 single point (6 atoms, 480 k-points, spin-polarised): 30 s on 16 vCPUs (AMD EPYC).", "Together these used 56 vCPU-minutes."]}}